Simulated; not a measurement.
{"formula": "ZnInGaO4", "space_group": "R3m", "property": "point defect", "of": {"defect": "Sn on Zn's site"}, "method": {"name": "r²SCAN supercell at one k-point, searched from several starting structures in PBEsol, relaxed in VASP, given its energies by single points in our DFT code, corrected for its size, and set against HSE06's band edges, with VASP's changes of energy in a larger supercell of 175 atoms", "program": "VASP 6.6.1 for the supercells' structures, with our DFT code for their energies, our DFT code for the band edges and the permittivity, and pydefect 0.10.1 for the correction", "known_error": "This sort of defect wasn't checked systematically, but donors' levels deeper than 0.1 eV were 0.4 eV from measured ones on average, and anion vacancies' 0.6 eV; formation energies were 0.5 eV off for Schottky and Frenkel pairs, nearly all in halides, and a like calculation of neutral oxygen vacancies was 0.8 eV off; those tests had no larger supercell. All those tests but the oxygen vacancies' had VASP's energies for the supercells, and not our DFT code's. The cells weren't relaxed again in our DFT code, which would usually change the energies only slightly."}, "notes": ["Charges from +2 to 0 were calculated, in a supercell of 63 atoms whose images lie 9.9 Å apart. There, at one mean-value k-point, away from Γ, VASP relaxed eleven defect structures with PBEsol, and then, with r²SCAN, the best at each charge that the defect held. A relaxation stops, often at its first step in the second functional, once it is predicted to gain under 4 meV more in the first or 8 meV in the second, and that gain is counted. One that runs out of steps may have up to 50 meV left. The size correction (after Kumagai and Oba) uses a static permittivity of 9.4 to 13.0 by axis.", "The remaining notes are on the crystal's structure and ground state.", "The gap of an oxide of Zn, Cd, In or tetravalent Sn in r²SCAN is often half the real one."], "caution": "Some of these results are doubtful; see the notes after them.", "structure": {"cell": {"a": 3.311, "c": 25.764}, "sites": [["Zn", "3a", 0, 0, 0], ["In", "3a", 0, 0, 0.2157], ["Ga", "3a", 0, 0, 0.4316], ["O", "3a", 0, 0, 0.0977], ["O", "3a", 0, 0, 0.3553], ["O", "3a", 0, 0, 0.5074], ["O", "3a", 0, 0, 0.9235]], "relaxed_in": "r²SCAN", "starting_structure": "a calculated one from the Materials Project"}, "values": {"host_band_gap_eV": 3.01, "stable_charges": [2, 1, 0], "further_charges_may_be_stable": true, "transition_levels": [{"charges": "+2/+1", "above_valence_band_eV": 2.9, "below_conduction_band_eV": 0.11, "kind": "shallow donor"}, {"charges": "+1/0", "above_valence_band_eV": 2.98, "below_conduction_band_eV": 0.03, "kind": "shallow donor"}], "formation_energy_with_fermi_level_at_valence_band_top_eV": {"+2": -4.8, "+1": -1.9, "0": 1.08}, "formation_energy_with_fermi_level_in_mid_gap_eV": -1.79, "growth_for_these_energies": {"favours_the_defect": "most", "chemical_potentials_from_elements_at_0_K_eV": {"Sn": 0.0, "Zn": -0.47}, "in_equilibrium_with": ["the phases into which the crystal would decompose, in its place", "elemental Sn", "solid ZnO from the Materials Project", "solid SnO₂ from the Materials Project"]}}, "ground_state": {"method": "r²SCAN", "program": "our DFT code", "energy_above_hull_meV_per_atom": 22, "magnetic_order": "none"}, "notes_on_the_results": {"notes": ["Aligned by the mean electrostatic potential, HSE06's valence-band top lies 0.96 eV below r²SCAN's, and its conduction-band bottom 0.29 eV above r²SCAN's, whose gap is 1.76 eV with the supercell's settings. Unless it is said below, a deep level stays put while those edges move, so its depth changes by that edge's shift.", "The formation energies and levels are from single points in our DFT code with r²SCAN, at the same k-point, on the structures that VASP relaxed: the perfect cell's and the defect's at a charge of +2. The elements' energies are our DFT code's too, as the chemical potentials are. The structures, the spins, the orbitals that decide which states count, the band masses and the changes in the larger supercell are VASP's. So are r²SCAN's own gap and band edges above.", "With r²SCAN, VASP also relaxed the states that are stable or nearly so in a larger supercell, of 175 atoms whose images lie 12.8 Å apart, and corrected them likewise. That changed their energies by −0.04 eV at +2. The results include those changes, while the structures and any other state's energy are the first cell's. Counting from the valence-band top, the first cell alone gave (+2/+1) shallow, about 0.11 eV from the conduction-band bottom by a hydrogen-like model; (+1/0) shallow, about 0.029 eV from the conduction-band bottom by a hydrogen-like model.", "The level (+2/+1) is shallow: no deeper state of its electron was found by a search that began in PBEsol, and a hydrogen-like model with a calculated band mass of 0.23 free-electron masses binds it by roughly 0.11 eV. The level (+1/0) is shallow: no deeper state of its electron was found by a search that began in PBEsol, and a hydrogen-like model with a calculated band mass of 0.23 free-electron masses binds it by roughly 0.029 eV.", "At a charge of +2, it has 5 O at 1.98 to 2.26 Å, where Zn had 4 O at 1.99 Å.", "These energies put the crystal 22 meV per atom above its competing phases of other formulas, which is within the functional's error, so it is taken as level with them, which narrows the chemical potentials' range or fixes them.", "No run was made at a negative charge, since the search stops where PBEsol shows no level of the defect's own for more electrons, so such a state isn't ruled out.", "O₂ is taken as no richer than at 1000 K and 1 bar, and all else is at 0 K. With the Fermi level less than 2.40 eV above the valence-band top its energy is below zero, so it would form until it had pushed the Fermi level back.", "Only the nearest neighbours are listed, so longer bonds may be left out. HSE06 often makes so wide a gap too narrow, by a few tenths of an eV or, in the widest, by over 2 eV, so levels may lie further from one edge or both than is given, and one just inside the true gap may be missed. The edges' error also passes into the formation energies of charged states, and of those with a shallow or localised carrier.", "The functionals r²SCAN and HSE06 agree that this defect can turn positive (a donor level), and that it is stable at a charge of +2, +1 and 0. A level counts here however deep it is, and needn't dope the crystal. Further charges may be stable in each. Of the levels that can be compared, (+2/+1) differs most: r²SCAN and HSE06 make it shallow by the same hydrogen-like model, and differ by under 1% of the gap. These results aren't independent: the hybrid starts from r²SCAN's structures and spins and tries no other charge, and r²SCAN takes HSE06's band edges. The defect wasn't calculated in DD-RSH-CAM. The programs differ too, since r²SCAN's energies are our DFT code's and a hybrid's are VASP's, which can account for part of any disagreement."]}, "run_times": {"this_property": ["Our DFT code, r²SCAN single point, 3 runs: from 4 s (7 atoms, 121 k-points) to 45 s (63 atoms, 1 k-point, charged cell) on 4 vCPUs, summing to 63 s.", "Our DFT code, HSE06 single point with band energies (7 atoms, 121 k-points, bands at 3 k-points): 31 s on 16 vCPUs (AMD EPYC).", "Our DFT code, r²SCAN single point with band energies (7 atoms, 432 k-points, bands at 4 k-points): 5 s on 4 vCPUs (AMD EPYC).", "Our DFT code, r²SCAN DFPT Γ-point phonons, permittivity and Born charges with their ground state (7 atoms, 256 k-points, further k-points of its own for the field's response): 15 s on 16 vCPUs (AMD EPYC).", "pydefect, finite-size charge corrections, 8 runs: 2 to 4 s each on 4 vCPUs (Intel Xeon), summing to 18 s.", "Its runs, timed or not, include those on the perfect crystal, and any on an element, but not those behind its hull of competing phases."]}}